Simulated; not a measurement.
{"formula": "ScTi2Pd8", "space_group": "C2/m", "property": "relaxed structure and formation energy", "method": {"name": "r²SCAN", "program": "dft", "known_error": "On alloys and other crystals with few anions or none in our tests, it missed measured formation enthalpies by 0.05 eV per atom and volumes by 1.5% on average. Its competing phases and elements may have used any of our builds. Put on one zero, their energies agreed within 0.13 meV per atom in nine of ten, but about one magnetic run in fifty ended in another state."}, "notes": ["A learned potential took the relaxation's first steps, and DFT finished it. No distortion of lower symmetry was looked for, except any that an order of spins or orbitals brings, so the crystal may be unstable against one.", "The hull is built from a list of measured and predicted phases of these elements, in the same method. Most of those were relaxed by a learned potential and then loosely by DFT, which in a few left the potential's cell as it was.", "In our tests the cohesive energies of 22 transition metals missed by 0.4 eV per atom on average, and a compound carries its elements' errors in proportion.", "The states at the Fermi level are averaged over about 0.1 eV.", "A label such as Pd1 counts that element's sites, in the structure's order.", "The formation energy is relative to hcp Sc (ferromagnetic in r²SCAN, unlike the real metal; the moments lower that metal by about 40 meV per Sc atom), ω-Ti (lower in r²SCAN than its usual form) and fcc Pd (ferromagnetic in r²SCAN, unlike the real metal; the moments lower that metal by about 10 meV per Pd atom).", "Our list of phases has no other structure of this formula, so none was compared."], "values": {"formation_energy_eV_per_atom": -0.67, "energy_above_hull_meV_per_atom": 72, "cohesive_energy_eV_per_atom": 4.87, "band_gap_eV": 0.0, "states_at_fermi_level_per_eV_per_atom": 0.56, "unenhanced_sommerfeld_coefficient_mJ_per_K2_per_mol_of_atoms": 1.33, "density_g_per_cm3": 9.74, "volume_Å3_per_atom": 15.38, "magnetic_order": "none", "dimensions_of_bonding": 3, "is_polar": false, "nearest_neighbours_Å": {"Ti–Pd": 2.61, "Sc–Pd": 2.75}, "neighbours": {"Sc": "12 Pd (2 at 2.75, 4 at 2.84 and 6 at 2.86 Å) [cuboctahedron]", "Ti": "10 Pd at 2.61 to 2.82 Å and 2 Ti at 3.18 Å [cuboctahedron]", "Pd1": "3 Ti (2 at 2.64 and 1 at 2.82 Å), 8 Pd at 2.76 to 3.11 Å and 1 Sc at 2.86 Å", "Pd2": "3 Ti (1 at 2.61 and 2 at 2.72 Å), 1 Sc at 2.75 Å and 8 Pd (3 at 2.75, 3 at 2.78 and 2 at 2.84 Å) [cuboctahedron]", "Pd3": "3 Ti (2 at 2.67 and 1 at 2.82 Å), 7 Pd at 2.75 to 2.97 Å and 2 Sc at 2.86 Å [cuboctahedron]", "Pd4": "1 Ti at 2.64 Å, 9 Pd at 2.73 to 2.97 Å and 2 Sc at 2.84 Å [cuboctahedron]"}, "shortest_distances_of_other_pairs_Å": {"Sc–Ti": 3.84, "Sc–Sc": 3.96}, "lowest_mixture_of_other_formulas": [{"formula": "ScTi2Pd9", "space_group": "P4/mmm", "share_of_atoms": 0.654, "formation_energy_eV_per_atom": -0.743, "structure_is_from": "Alexandria"}, {"formula": "TiPd2", "space_group": "Immm", "share_of_atoms": 0.218, "formation_energy_eV_per_atom": -0.649, "structure_is_from": "the Materials Project"}, {"formula": "Sc2Pd5", "space_group": "Pnma", "share_of_atoms": 0.127, "formation_energy_eV_per_atom": -0.899, "structure_is_by_analogy": true}], "energy_above_that_mixture_meV_per_atom": 72}, "structure": {"cell": {"a": 14.034, "b": 3.958, "c": 6.407, "beta": 108.07}, "sites": [["Sc", "2a", 0, 0, 0], ["Ti", "4i", 0.2793, 0, 0.3353], ["Pd", "4i", 0.1039, 0, 0.4609], ["Pd", "4i", 0.1806, 0, 0.9159], ["Pd", "4i", 0.3532, 0, 0.7974], ["Pd", "4i", 0.4573, 0, 0.2771]], "relaxed_in": "r²SCAN", "before_relaxation": {"source": "a calculated one from the Alexandria database", "space_group": "C2/m", "cell": {"a": 14.148, "b": 3.993, "c": 6.449, "beta": 107.9}, "sites": [["Sc", "2a", 0, 0, 0], ["Ti", "4i", 0.2789, 0, 0.3358], ["Pd", "4i", 0.1038, 0, 0.4613], ["Pd", "4i", 0.1806, 0, 0.9158], ["Pd", "4i", 0.353, 0, 0.7967], ["Pd", "4i", 0.4573, 0, 0.2765]]}}, "notes_on_the_results": {"notes": ["No lower state came from starting with parallel or opposed spins."]}, "run_times": {"relaxation_and_ground_state": ["The learned potential PET-MAD, first guess at the structure, which DFT may not use (11 atoms): 11 s on 4 vCPUs (AMD EPYC).", "r²SCAN single point, 4 runs (11 atoms): from 12 s to 26 s (both of those: 240 k-points, light settings) on 4 vCPUs, summing to 78 s.", "r²SCAN single point, 9 runs: from 8 s (11 atoms, 600 k-points) to 52 s (22 atoms, 120 k-points, spin-polarised, light settings) on 16 vCPUs, summing to 2.8 min.", "r²SCAN relaxation (11 atoms, 243 k-points, 6 steps): 12 s on 16 vCPUs (Intel Xeon).", "r²SCAN single point with band energies (11 atoms, 288 k-points, bands at 348 k-points): 12 s on 16 vCPUs (AMD EPYC).", "Together these used 57 vCPU-minutes."]}}